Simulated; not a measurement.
{"formula": "Mn3Ru3ZnP4", "space_group": "P-6m2", "property": "surface energy and work function", "of": {"face": "(0 0 0 1)", "terminations": ["Mn3P (out of Mn3ZnP), with Ru3P3 at 1.65 Å beneath it as cut", "Zn (out of Mn3ZnP), with Ru3P3 at 1.64 Å beneath it as cut"]}, "method": {"name": "r²SCAN on a slab", "program": "dft", "known_error": "In our r²SCAN tests on four faces of Fe and Ni, work functions were 0.25 to 1.0 eV too low, and Fe's mean surface energy matched measurement; other magnets' are untested."}, "notes": ["The slab was started in the crystal's magnetic order, and no other was tried at the face.", "The surface stress is rough: in our test on one face of a metal, it went from 0.8 to 1.9 N/m with the mesh and the thickness.", "The moments are sizes, for each element's outermost atoms, however deep those lie. Each is within a sphere whose radius is about 0.4 of its atom's shortest bond, so a change in that bond at the face changes the value by that alone.", "The cut shares one plane's atoms unevenly between the two sides, and a face that ends in a whole plane can have very different values.", "The slab's two sides differ, so its energy and stress are their means, and any pair of numbers is in the order of the terminations.", "The slab is bare and stoichiometric. A learned potential (PET-OMat) chose its cut and starting positions, from which r²SCAN relaxed it, with its middle held. A reconstruction may have been missed, and no other thickness was tried.", "The remaining notes are on the crystal's structure and ground state.", "r²SCAN can give a metal moments that are too large, or that the real one lacks, and can choose the wrong order."], "values": {"mean_surface_energy_J_per_m2": 1.5, "work_function_eV": [3.81, 4.25], "mean_tensile_surface_stress_averaged_over_directions_N_per_m": -1.7, "outer_atoms_move_out_from_slab_middle_A": [{"Mn": -0.15, "P": -0.03}, {"Zn": -0.58}], "moment_within_spheres_of_topmost_atoms_μB": [{"Mn": 3.66}, {"Mn": 3.07}], "their_moment_within_spheres_in_the_crystal_μB": [{"Mn": 3.1}, {"Mn": 3.1}]}, "structure": {"cell": {"a": 7.172, "c": 3.29}, "sites": [["Mn", "3j", 0.5433, 0.4567, 0], ["Ru", "3k", 0.1959, 0.8041, 0.5], ["Zn", "1a", 0, 0, 0], ["P", "1c", "1/3", "2/3", 0], ["P", "3k", 0.8244, 0.1756, 0.5]], "relaxed_in": "r²SCAN", "starting_structure": "a calculated one from the Open Quantum Materials Database", "slab": {"atoms": 44, "thickness_A": 13.2, "surface_cell": {"a": 7.17, "b": 7.17, "gamma": 60.0}}}, "ground_state": {"method": "r²SCAN", "program": "dft", "energy_above_hull_meV_per_atom": 67, "magnetic_order": "antiferromagnetic"}, "notes_on_the_results": {"notes": ["The cut breaks 13.5 Mn–P (2.43 Å), 13.5 Mn–Ru (2.82 Å), 6.7 Ru–P (2.37 Å), 6.7 Ru–Zn (2.94 Å) and 6.7 Zn–P (2.73 Å) bonds per nm², for the two new faces together.", "Another cut of this face gives 1.59 J/m², as the mean of its two sides."]}, "run_times": {"this_property": ["The learned potential PET-OMat, first guess at the structure, which DFT may not use (22 atoms): 9 s on 4 vCPUs (AMD EPYC).", "The learned potential PET-OMat, screening and relaxations of candidate slabs, 4 runs: from 40 s (at most 96 atoms, 1 face) to 3.2 min (at most 96 atoms, 5 faces) on 16 vCPUs, summing to 6.1 min.", "r²SCAN relaxation in a fixed cell, 4 runs (spin-polarised, cell with vacuum): from 2.1 min (44 atoms, 36 k-points, 6 steps) to 3.8 min (66 atoms, 18 k-points, 6 steps) on 16 vCPUs (Intel Xeon), summing to 12 min.", "r²SCAN single point, 7 runs (spin-polarised): from 30 s (22 atoms, 640 k-points) to 8.2 min (66 atoms, 45 k-points, cell with vacuum) on 16 vCPUs, summing to 20 min.", "Together these used 10 vCPU-hours.", "These runs were for 4 cuts of its faces together."]}}